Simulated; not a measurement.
{"formula": "Rb2ZnF5", "space_group": "P4/mmm", "property": "effective masses", "method": {"name": "r²SCAN without spin–orbit coupling or phonons, as the bare bands' conductivity masses, averaged over each edge's carriers at 300 K", "program": "The DFT code and BoltzTraP2 26.3.1"}, "notes": ["A carrier's mass is the harmonic mean over directions.", "The distance to the next band is the least at one k-point, among the states within 0.1 eV of the edge.", "The moments are held in their order, which a real crystal may have lost at 300 K. Another order, even of nearly the same energy, can halve or double a heavy mass.", "Values are capped at 50 mₑ. A heavier mass is only rough, and the interpolation's noise can make it far too light.", "The remaining notes are on the crystal's structure and ground state.", "By the formula's charges, its anions' p bands have holes, which r²SCAN tends to spread too far. A real crystal would probably trap those, on single anions or between two, and so have a wider gap.", "r²SCAN can choose the wrong magnetic order, or give one to a crystal that really has none."], "caution": "Some of these results are doubtful; see the notes after them.", "structure": {"cell": {"a": 5.988, "c": 4.095}, "sites": [["Rb", "2e", 0, 0.5, 0.5], ["Zn", "1a", 0, 0, 0], ["F", "1b", 0, 0, 0.5], ["F", "4j", 0.2219, 0.2219, 0]], "relaxed_in": "r²SCAN", "starting_structure": "a calculated one from the Alexandria database"}, "values": {"electron_mass_mₑ": "over 50", "electron_masses_by_direction_mₑ": {"in the ab plane": "over 50", "along c": "over 50"}, "electron_density_of_states_mass_mₑ": 32, "effective_density_of_conduction_states_at_300_K_per_cm3": 4.5e+21, "distance_to_the_next_conduction_band_of_its_spin_eV": "over 5", "hole_mass_mₑ": 2.3, "hole_masses_by_direction_mₑ": {"in the ab plane": 25, "along c": 0.81}, "hole_density_of_states_mass_mₑ": 5.5, "effective_density_of_valence_states_at_300_K_per_cm3": 3.3e+20, "distance_to_the_next_valence_band_of_its_spin_eV": 0.73}, "ground_state": {"method": "r²SCAN", "program": "dft", "energy_above_hull_meV_per_atom": 0, "magnetic_order": "antiferromagnetic"}, "notes_on_the_results": {"notes": ["Electrons: 170 mₑ in the ab plane and 1000 along c, with a harmonic mean of 240. Their density-of-states mass, with all bands and valleys, is 31.6 mₑ. At the edge's own wavevector, the next band of its spin lies 5.92 eV higher. Among the states within 0.1 eV of the edge, that vertical distance is no smaller.", "The gap of these bands, 0.29 eV, is well under HSE06's, 1.68, so their edges may be other states than the real ones, or have other shapes.", "The magnetic cell is twice as large as the crystal's primitive cell. That folds the bands, so the next band can be the same one, brought from another wavevector."], "on_the_method": {"known_error": "We have no test on magnets or on bands as narrow as its electrons', whose masses depend strongly on the functional, and whose real carriers often hop as small polarons."}}, "run_times": {"this_property": ["r²SCAN single point with band energies, 5 runs (16 atoms, 288 k-points, spin-polarised): from 12 s (bands at 27 k-points) to 71 s (bands at 320 k-points) on 16 vCPUs (Intel Xeon), summing to 3.5 min.", "BoltzTraP2, band interpolation and Boltzmann transport (16 atoms, 4 bands, 401 irreducible k-points): 3 s on 4 vCPUs (AMD EPYC).", "Together these used 56 vCPU-minutes."]}}